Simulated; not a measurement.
{"formula": "Bi25O38", "space_group": "P1", "property": "refractive index and optical absorption", "method": {"name": "r²SCAN by independent particles, moved to HSE06's gap, without excitons, local fields, phonons or spin–orbit coupling", "program": "dft", "known_error": "We have no test on magnets, and in our tests on 54 other crystals with direct gaps over 1.2 eV, it missed the refractive index measured below the gap by 3% on average."}, "notes": ["In a magnet one shift for all transitions is crude, and those within an ion's own shell, which colour many such crystals, are missing. With Bi, spin–orbit coupling could lower the edge by anything from almost nothing to about 1.2 eV, and no value from this spectrum is corrected for that. If p, d or f levels of Bi form a band edge, spin–orbit coupling mixes them, which can brighten a weak or forbidden transition, though not one that parity forbids, and can shrink the spread between polarisations.", "Spin–orbit coupling, which is left out, may change the gap and this spectrum.", "The onsets share the error of HSE06's gap. We have no test on such magnets, and in our tests on 44 magnetic insulators of 3d metals HSE06 missed the measured gap by 0.7 eV on average.", "The remaining notes are on the crystal's structure and ground state.", "r²SCAN can choose the wrong magnetic order, or give one to a crystal that really has none."], "caution": "The crystal's structure or ground state is in some doubt; see the notes after the results.", "structure": {"cell": {"a": 8.902, "b": 9.011, "c": 14.571, "alpha": 90.74, "beta": 90.1, "gamma": 109.8}, "sites": [["Bi", "1a", 0, 0, 0], ["Bi", "1a", 0.0061, 0.3304, 0.1839], ["Bi", "1a", 0.0591, 0.9629, 0.2664], ["Bi", "1a", 0.0736, 0.6323, 0.568], ["Bi", "1a", 0.1363, 0.1892, 0.67], ["Bi", "1a", 0.1757, 0.547, 0.8138], ["Bi", "1a", 0.2398, 0.7655, 0.0917], ["Bi", "1a", 0.2858, 0.6655, 0.3359], ["Bi", "1a", 0.3276, 0.051, 0.4777], ["Bi", "1a", 0.3306, 0.3842, 0.0107], ["Bi", "1a", 0.3471, 0.0391, 0.8435], ["Bi", "1a", 0.4051, 0.3031, 0.2663], ["Bi", "1a", 0.4878, 0.8325, 0.6549], ["Bi", "1a", 0.5143, 0.5112, 0.4992], ["Bi", "1a", 0.5447, 0.4557, 0.7516], ["Bi", "1a", 0.5759, 0.7869, 0.9202], ["Bi", "1a", 0.5853, 0.1444, 0.0716], ["Bi", "1a", 0.6352, 0.6966, 0.1583], ["Bi", "1a", 0.6456, 0.0324, 0.3164], ["Bi", "1a", 0.7399, 0.2453, 0.5909], ["Bi", "1a", 0.8064, 0.1997, 0.8385], ["Bi", "1a", 0.8376, 0.5518, 0.3335], ["Bi", "1a", 0.8511, 0.5382, 0.993], ["Bi", "1a", 0.8577, 0.9008, 0.5008], ["Bi", "1a", 0.91, 0.7902, 0.7655], ["O", "1a", 0.0134, 0.8365, 0.5868], ["O", "1a", 0.0238, 0.8535, 0.1022], ["O", "1a", 0.0296, 0.3423, 0.7243], ["O", "1a", 0.0615, 0.0253, 0.7761], ["O", "1a", 0.0683, 0.6394, 0.4125], ["O", "1a", 0.0808, 0.0175, 0.4158], ["O", "1a", 0.0861, 0.5551, 0.0357], ["O", "1a", 0.1232, 0.706, 0.7292], ["O", "1a", 0.1472, 0.6999, 0.2279], ["O", "1a", 0.1484, 0.2354, 0.1075], ["O", "1a", 0.2098, 0.4122, 0.2855], ["O", "1a", 0.26, 0.0832, 0.9689], ["O", "1a", 0.3131, 0.7541, 0.5444], ["O", "1a", 0.338, 0.2766, 0.7883], ["O", "1a", 0.3411, 0.7904, 0.9041], ["O", "1a", 0.3798, 0.9574, 0.3559], ["O", "1a", 0.382, 0.5825, 0.7183], ["O", "1a", 0.3986, 0.6015, 0.0966], ["O", "1a", 0.4517, 0.2781, 0.413], ["O", "1a", 0.5119, 0.3484, 0.0886], ["O", "1a", 0.5258, 0.3595, 0.603], ["O", "1a", 0.5327, 0.8428, 0.2269], ["O", "1a", 0.5525, 0.5476, 0.9077], ["O", "1a", 0.5705, 0.5284, 0.2854], ["O", "1a", 0.5758, 0.0382, 0.5413], ["O", "1a", 0.5781, 0.1512, 0.9104], ["O", "1a", 0.6264, 0.206, 0.2311], ["O", "1a", 0.6399, 0.7296, 0.5943], ["O", "1a", 0.6611, 0.2072, 0.7265], ["O", "1a", 0.6992, 0.8901, 0.8006], ["O", "1a", 0.7029, 0.8932, 0.0439], ["O", "1a", 0.7575, 0.5686, 0.4668], ["O", "1a", 0.8179, 0.2875, 0.0458], ["O", "1a", 0.8465, 0.7797, 0.2976], ["O", "1a", 0.8778, 0.4558, 0.8616], ["O", "1a", 0.899, 0.0941, 0.2399], ["O", "1a", 0.8967, 0.0908, 0.5996], ["O", "1a", 0.9534, 0.7849, 0.9105]], "relaxed_in": "r²SCAN", "starting_structure": "a calculated one from the Materials Project"}, "values": {"refractive_index_at_long_wavelengths": 2.3, "electronic_permittivity": 5.28, "refractive_index_at_589_nm": 2.42, "refractive_index_at_589_nm_by_polarisation": {"at 21° from b": 2.4, "at 45° from c": 2.41, "at 50° from a": 2.43}, "birefringence_at_long_wavelengths": 0.02, "birefringence_at_589_nm": 0.027, "abbe_number": null, "onset_of_direct_absorption_at_1_per_μm_eV": 2.45, "onset_above_band_gap_eV": 0.86, "onset_of_direct_absorption_at_10_per_μm_eV": 4.12, "direct_absorption_at_589_nm_per_μm": 0, "efficiency_of_an_ideal_solar_cell_0.5_μm_thick_by_direct_absorption_percent": 7.5}, "ground_state": {"method": "r²SCAN", "program": "dft", "energy_above_hull_meV_per_atom": 29, "magnetic_order": "ferromagnetic", "kind_of_order_is_decided_in_this_method": false}, "notes_on_the_results": {"notes": ["Every transition is moved up by 0.82 eV, which makes the least direct gap 2.18 eV, as in HSE06. The band gap in HSE06 is 1.59 eV, and without phonons nothing is absorbed between the two. The calculated cell is nearly 2 copies of a smaller one, whose bands it folds together, so the least direct gap here may be an indirect gap of that smaller cell.", "The transition across r²SCAN's least direct gap, at Γ in this cell's folded zone, is forbidden or nearly so: its Kane energy 2|p|²/m is under 0.01 eV. The first transition at that point whose mean Kane energy is 1 eV or more lies 2.15 eV higher.", "Some polarisation reaches 1 per μm at 2.40 eV, and at 2.64 eV all of them do, a spread of 0.25 eV. The first polarisation lies at 54° from b and the last at 13° from c, 68° apart.", "Up to 9 eV, the mean ε₂, smoothed by 0.1 eV, has peaks of 0.42 at 3.0 eV and 8.0 at 6.5 eV.", "The mean index rises by 0.0897 from 656 to 486 nm, for an Abbe number of 15.8, which doesn't count, since the crystal absorbs at or near those wavelengths.", "Sunlight (AM1.5G) offers 25.8 mA/cm² above the band gap of 1.59 eV, of which a film 500 nm thick on a mirror, with no reflection at its front, absorbs 6.5 by direct transitions. With only the radiative loss of a perfect absorber with that gap, a film's efficiency would be 7.5%.", "The remaining notes are on the crystal's structure and ground state.", "The magnetic order is undecided, since the lowest states are too close to rank with confidence.", "Where a spin is spread over several atoms, as here, the gap in r²SCAN was typically about half of HSE06's in our tests."]}, "run_times": {"this_property": ["HSE06 single point with band energies (63 atoms, 4 k-points, bands at 2 k-points, spin-polarised): 1.8 min on 32 vCPUs (AMD EPYC).", "r²SCAN single point with independent-particle optics (63 atoms, 48 k-points, 520 bands, k·p interpolation between the k-points, spin-polarised): 11 min on 16 vCPUs (AMD EPYC).", "r²SCAN single point with independent-particle optics (63 atoms, 48 k-points, 1 k-point for the optics, 84 empty bands, spin-polarised): 26 min on 16 vCPUs (AMD EPYC).", "Together these used 11 vCPU-hours."]}}